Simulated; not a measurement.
{"formula": "C24H22FeN4O2", "space_group": "P-1", "property": "spin–orbit splittings at the band edges", "method": {"name": "r²SCAN with spin–orbit coupling", "program": "dft", "known_error": "In our tests on 11 semiconductors with no atom heavier than tellurium, r²SCAN's split-off energies were typically 5% under the measured ones (in Carrier and Wei, arXiv:cond-mat/0403409), while its gaps are usually too narrow, and its spin splittings have had only one test against measurement (Sakano et al., arXiv:1205.3005)."}, "notes": ["The bands, and so the gap, were made self-consistent with spin–orbit coupling, with no atom moved.", "The crystal has an inversion, which with time reversal keeps every level twofold, so no band's spins are split.", "Coordinates of k are in the reciprocal axes of the conventional cell.", "The remaining notes are on the crystal's structure and ground state.", "In a crystal of molecules, the gap in r²SCAN+rVV10 was typically 35 to 45% narrower than by G₀W₀ in our tests."], "structure": {"cell": {"a": 6.317, "b": 7.755, "c": 9.729, "alpha": 84.7, "beta": 88.94, "gamma": 85.15}, "sites": [["N", "2i", 0.0527, 0.8865, 0.3684], ["N", "2i", 0.2757, 0.3377, 0.6846], ["H", "2i", 0.0621, 0.1785, 0.6731], ["H", "2i", 0.0661, 0.6618, 0.1273], ["H", "2i", 0.0853, 0.6948, 0.5296], ["H", "2i", 0.1769, 0.4731, 0.3478], ["H", "2i", 0.181, 0.5396, 0.803], ["H", "2i", 0.2337, 0.269, 0.0686], ["H", "2i", 0.2528, 0.8654, 0.5385], ["H", "2i", 0.3216, 0.0052, 0.7967], ["H", "2i", 0.4069, 0.8312, 0.0442], ["H", "2i", 0.4004, 0.1494, 0.5617], ["H", "2i", 0.475, 0.3254, 0.2222], ["Fe", "1a", 0, 0, 0], ["C", "2i", 0.005, 0.8908, 0.819], ["C", "2i", 0.0763, 0.2243, 0.0726], ["C", "2i", 0.0823, 0.739, 0.0302], ["C", "2i", 0.1253, 0.0286, 0.2984], ["C", "2i", 0.1868, 0.7813, 0.4693], ["C", "2i", 0.2159, 0.924, 0.8562], ["C", "2i", 0.2626, 0.8298, 0.9863], ["C", "2i", 0.3122, 0.4802, 0.7453], ["C", "2i", 0.3297, 0.5281, 0.3378], ["C", "2i", 0.3628, 0.6788, 0.3985], ["C", "2i", 0.435, 0.2619, 0.6136], ["C", "2i", 0.4948, 0.4464, 0.2654], ["O", "2i", 0.2908, 0.0897, 0.3289]], "relaxed_in": "r²SCAN+rVV10", "starting_structure": "a measured one from the Crystallography Open Database"}, "values": {"r²SCAN_gap_without_the_coupling_eV": 2.81, "r²SCAN_gap_with_the_coupling_eV": 2.79, "valence_top_at": "zone-boundary point k = (0, 0, 0.5)", "conduction_bottom_at": "zone-boundary point k = (0, 0.5, 0)", "valence_spin_splitting_meV": 0, "valence_spin_splitting_coefficient_α_eV_Å": 0, "conduction_spin_splitting_meV": 0, "conduction_spin_splitting_coefficient_α_eV_Å": 0}, "ground_state": {"method": "r²SCAN+rVV10", "program": "dft", "energy_above_hull_meV_per_atom": 198, "magnetic_order": "none"}, "notes_on_the_results": {"notes": ["Without the coupling, neither edge is a threefold level that lies clear of the other bands, so no split-off energy is given.", "The remaining notes are on the crystal's structure and ground state.", "Its volume ends 5% smaller than in the measured structure from which it began. The calculation leaves out thermal and zero-point expansion."]}, "run_times": {"this_property": ["r²SCAN single point, 2 runs (53 atoms): 7 s (24 k-points) and 16 s (80 k-points) on 16 vCPUs (AMD EPYC).", "r²SCAN single point with band energies, 2 runs (53 atoms, 24 k-points): 11 s (bands at 29 k-points) and 19 s (bands at 106 k-points) on 16 vCPUs (AMD EPYC).", "r²SCAN+SOC single point with band energies (53 atoms, 24 k-points, with a search for the band edges over many further k-points): 26 s on 16 vCPUs (AMD EPYC).", "Together these used 21 vCPU-minutes."]}}